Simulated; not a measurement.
{"formula": "NaHAt", "space_group": "P-1", "property": "effective masses", "method": {"name": "r²SCAN+rVV10 without spin–orbit coupling or phonons, as the bare bands' conductivity masses, averaged over each edge's carriers at 300 K", "program": "The DFT code and BoltzTraP2 26.3.1", "known_error": "Without spin–orbit coupling, masses in compounds of Tl, Pb, Bi, Po or At can be far off, and in our tests on two lead chalcogenides were about four times the measured ones or more."}, "notes": ["A carrier's mass is the harmonic mean over directions.", "The distance to the next band is the least at one k-point, among the states within 0.1 eV of the edge.", "Spin–orbit coupling on its heavy atoms can change the masses markedly.", "The remaining notes are on the crystal's structure and ground state.", "Nearly all the compounds of At from which the hull is built are copies of like elements' compounds, so a missing competing phase is likelier than usual.", "Spin–orbit coupling, left out unless a result names it, is strong in At. In our r²SCAN tests it raised four astatides' formation energies by 0.2 eV per At atom, lowered KAtF₄'s by as much, and narrowed the astatides' gaps by up to 0.9 eV.", "The gap in r²SCAN+rVV10 is typically 20 to 30% too narrow, by our tests.", "With spin–orbit coupling a gap in r²SCAN+rVV10 is usually too narrow, so it needn't be nearer the real one than the gap without."], "structure": {"cell": {"a": 5.326, "b": 5.673, "c": 6.608, "alpha": 88.06, "beta": 89.66, "gamma": 62.95}, "sites": [["Na", "2i", 0.1585, 0.1902, 0.245], ["H", "2i", 0.4768, 0.5574, 0.0339], ["At", "2i", 0.1661, 0.172, 0.744]], "relaxed_in": "r²SCAN+rVV10", "starting_structure": "a guess, made by putting other elements into another crystal's structure, with its cell estimated from like compounds, by learned potentials and a fit to DFT's volumes"}, "values": {"electron_mass_mₑ": 0.55, "electron_masses_by_direction_mₑ": {"at 16° from the normal to the ab plane": 0.4, "at 9° from a": 0.59, "at 20° from the normal to the ac plane": 0.81}, "electron_density_of_states_mass_mₑ": 0.57, "effective_density_of_conduction_states_at_300_K_per_cm3": 1.1e+19, "conduction_bottom_at": "Γ", "distance_to_the_next_conduction_band_eV": 0.63, "hole_mass_mₑ": 1.2, "hole_masses_by_direction_mₑ": {"at 19° from [01−1]": 0.56, "at 12° from the normal to the bc plane": 2.2, "at 25° from [011]": 2.8}, "hole_density_of_states_mass_mₑ": 1.5, "effective_density_of_valence_states_at_300_K_per_cm3": 4.4e+19, "valence_top_at": "Γ", "distance_to_the_next_valence_band_eV": 0.09}, "ground_state": {"method": "r²SCAN+rVV10", "program": "dft", "energy_above_hull_meV_per_atom": 52, "magnetic_order": "none"}, "run_times": {"this_property": ["r²SCAN+rVV10 single point with band energies, 5 runs (6 atoms, 60 k-points): from 11 s (bands at 274 k-points) to 25 s (bands at 320 k-points) on 16 vCPUs (Intel Xeon), summing to 83 s.", "BoltzTraP2, band interpolation and Boltzmann transport (6 atoms, 4 bands, 708 irreducible k-points): 16 s on 4 vCPUs (AMD EPYC).", "Together these used 23 vCPU-minutes."]}}